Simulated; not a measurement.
{"formula": "BiNb6Te8", "space_group": "P-3", "property": "orbital make-up of the electronic states", "method": {"name": "r²SCAN, with Löwdin's projections of the states", "program": "our DFT code", "known_error": "In our tests on 61 crystals, our DFT code and VASP agreed within 0.05 eV on a centre and 1 point on a share nine times in ten, but another choice of orbitals often changes a share by 10 to 60% of itself, and typically moves a centre by 0.1 eV, or by 0.3 for an early metal's d and 0.7 for a metal's p."}, "notes": ["Our DFT code projects the states on free atoms' orbitals, made orthogonal by Löwdin's method, and our own script averages over energy, so counts and shares are approximate.", "A shell's centre is the mean energy of the middle 80% of its filled states, over all its element's atoms, and its marks are the means around their 10% and 90% points. Its count includes its share of the bonds, so a formally empty shell has one too.", "Energies are from the Fermi level, and states are counted down to −17 eV. A shell may have gaps between its marks, so its centre is a mean and needn't be a level. Weight in a distant band can pull a mark far out, and the centre too.", "Densities of states are of both spins, and are converged to about 5%, except beside narrow peaks and in dips. Those at the Fermi level are averaged over about 0.1 eV, so beside a steep edge they take in its tail.", "The rest of the states lies in shells that aren't named, such as most elements' outer s, or in no orbital, as between the atoms. Most metals' empty p shells aren't projected on, so their neighbours' counts and shares take in part of that weight.", "These states are calculated without spin–orbit coupling, which would split Bi 6p and Te 5p."], "caution": "The crystal's structure or ground state is in some doubt; see the notes after the results.", "structure": {"cell": {"a": 10.79, "c": 3.647}, "sites": [["Bi", "1a", 0, 0, 0], ["Nb", "6g", 0.1005, 0.487, 0.2495], ["Te", "2d", "1/3", "2/3", 0.7497], ["Te", "6g", 0.0635, 0.7283, 0.249]], "relaxed_in": "r²SCAN", "starting_structure": "a calculated one from the Materials Project"}, "values": {"filled_shells": {"Bi 6s": {"electrons_per_atom": 2.0, "centre_eV": -10.93, "lower_mark_eV": -12.5, "upper_mark_eV": -8.1}, "Bi 6p": {"electrons_per_atom": 3.0, "centre_eV": -2.28, "lower_mark_eV": -6.5, "upper_mark_eV": -0.2}, "Nb 4d": {"electrons_per_atom": 4.4, "centre_eV": -2.3, "lower_mark_eV": -6.5, "upper_mark_eV": -0.5}, "Te 5s": {"electrons_per_atom": 1.7, "centre_eV": -11.96, "lower_mark_eV": -12.9, "upper_mark_eV": -8.8}, "Te 5p": {"electrons_per_atom": 4.2, "centre_eV": -3.71, "lower_mark_eV": -5.7, "upper_mark_eV": -1.6}}, "states_at_the_fermi_level_per_eV_per_atom": 0.43, "mean_states_per_eV_per_atom_in_ranges_from_the_fermi_level": {"−1.5 to 0 eV": 0.71, "−0.3 to 0 eV": 0.57, "0 to 0.3 eV": 0.45, "0 to 1.5 eV": 0.52}, "shares_at_the_fermi_level_percent": {"Nb 4d": 58, "Bi 6p": 19, "Te 5p": 18, "Te 5s": 2, "the rest": 4}, "states_at_the_fermi_level_per_eV_per_atom_of_its_element": {"Bi 6s": 0.007, "Bi 6p": 1.19, "Nb 4d": 0.62, "Te 5s": 0.016, "Te 5p": 0.14}}, "ground_state": {"method": "r²SCAN", "program": "our DFT code", "energy_above_hull_meV_per_atom": 80, "magnetic_order": "antiferromagnetic"}, "notes_on_the_results": {"notes": ["Within 1.5 eV of the Fermi level the density of states, per eV and atom and averaged over about 0.1 eV, is highest (0.93) at −1.00 eV. Within 1.5 eV of the Fermi level it is lowest (0.34) at +0.65 eV.", "The remaining notes are on the crystal's structure and ground state.", "DFT often gives a metal weak moments that the real one lacks, so this one's may not be real.", "Spin–orbit coupling takes the ground state's density of states at the Fermi level from 0.43 to 0.67 per eV per atom. So large a change may come from a sharp peak, and is then unreliable.", "The moments vanish in a run with spin–orbit coupling, so the magnetic order that is given may exist only without it."]}, "run_times": {"this_property": ["Our DFT code, r²SCAN single point with density of states (30 atoms, 80 k-points, 441-point k-mesh for the density of states, spin-polarised): 5.6 min on 16 vCPUs (Intel Xeon)."]}}